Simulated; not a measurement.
{"material": "amorphous HfO₂", "defect": "O vacancy", "method": "These results are calculated by density functional theory, in the hybrid HSE06 unless a key names another functional. The film is modelled by 6 periodic cells, with no surface, which were chosen from 12 for a low energy and a wide gap. First the learned potential PET-MAD-S 1.6 quenched them from the melt at about 70 K/ps, with springs to keep hot anions from pairing. r²SCAN then aged each by keeping whichever of over 100 local disturbances lowered it, and r²SCAN+rVV10 relaxed it to zero stress. Plain r²SCAN then relaxed its atoms once more. Each site is a random O atom of a cell. The film only relaxes about the defect, and isn't melted or annealed with it. The search can move the defect by a bond or more, and to another place at each charge. Our plane-wave PAW DFT code relaxed each charge at fixed volume and spin, first in r²SCAN (500 eV) from distorted starts and from the neighbouring charges' structures, and then in HSE06 (450 eV) from the best of those, at Γ. Spin–orbit coupling and zero-point motion are left out. Charged cells have Kumagai and Oba's correction, and vertical levels that of Gake et al., both in our own code, with the film's dielectric constants from perturbation theory in r²SCAN, at Γ in one to three of its cells.", "known_error": "In our tests, mostly on vacancies, H and main-group guests in oxides and nitrides, a site's thermodynamic level in HSE06 moved by 0.05 eV in VASP at the same structures (root mean square), by 0.2 in a cell four times as large, and by 0.2 with 60% more starts, which moved a mean of six sites by 0.1. Most hardly moved, and a few by 1 eV or more. Those starts moved HSE06's vertical levels by 0.4 eV, and formation energies in both HSE06 and r²SCAN by 0.2, apart from two sites in Si₃N₄. Where we compared them, HSE06's gaps of such cells lay from about 1.5 eV under measured ones (SiO₂ and AlN) to about 1 over (Nb₂O₅), so whether a level near an edge is in a real film's gap isn't settled.", "check_against_measurements": "In HSE06, eleven vertical levels in amorphous oxides were 0.9 eV from measured absorption, photoemission and detrapping energies (root mean square), which misses our bar of 0.6, though an absorption also has the attraction that these leave out. The error in a change was 1.2 eV, against 2.1 for predicting none. HSE06's thermodynamic levels in two silicate glasses failed against redox potentials in melts: under 80% of pairs were in order, and changes were worse than predicting none. A melt compensates each charge and these cells don't, and the errors follow the defect's charge, by about 1 eV for each unit.", "definitions": "A level is the Fermi level at which two relaxed charges are equal in energy, whatever barrier lies between them. A vertical level keeps the atoms of its first charge, and has no attraction between electron and hole. Each method's edges are its own highest filled and lowest empty levels of the same cell with nothing added. They can be tail states, and they and the film's own traps can lie on the miscoordinated atoms that a fast quench leaves. U is the level at which a charge gains an electron less that at which it loses one. It is given only at sites where every carrier is on or beside the defect, so its mean needn't be the difference of the mean levels. A carrier counts as spread if under about half of it lies in a sphere of 15 atoms' volume. So small a cell can't hold a shallow, hydrogen-like state. A state with no unpaired electron is spin-restricted. Each method has its own state of each charge, which is the lowest that it found, except that one with a spread carrier has to be 0.7 eV lower to count, and one with a carrier trapped elsewhere 0.5 eV. Charges that weren't tried can be lower, as the film itself can trap further carriers. A bond is any contact within 0.45 Å of the covalent radii's sum that no third atom bridges at over 80°. Formation energies have the Fermi level at the method's own valence edge, and exchange atoms with O₂ molecules. They leave out what the glass itself gained, where undoing the defect shows a gain. That as first relaxed is of the vacancy where it was made, with no search. An atom's spin or share is that in its Voronoi cell.", "charges_tried": ["+2", "+1", "0", "−1", "−2"], "site": "4 of 12", "place_angstrom": [5.64, 8.46, 2.71], "bonds_of_the_O_that_was_there_in_r2scan": "Hf at 1.98, Hf at 2.06, Hf at 2.12 Å", "the_host_cells_atoms_by_number_of_bonds_in_r2scan": {"Hf": {"5": 1, "6": 12, "7": 23}, "O": {"2": 1, "3": 48, "4": 23}}, "structure_before_relaxing_made_from_the_r2scan_host": {"lattice_angstrom": [[10.731, 0.354, -0.204], [0.352, 11.184, -0.263], [-0.196, -0.263, 11.079]], "positions_angstrom": {"Hf1": [8.15, 4.39, 10.36], "Hf2": [6.52, 8.17, 0.96], "Hf3": [5.05, 9.75, 4.28], "Hf4": [5.68, 4.62, 1.51], "Hf5": [9.13, 2.59, 6.93], "Hf6": [9.93, 0.0, 9.22], "Hf7": [9.82, 0.9, 3.98], "Hf8": [9.76, 9.43, 1.29], "Hf9": [4.0, 7.22, 2.78], "Hf10": [4.37, 0.43, 7.4], "Hf11": [1.1, 4.89, 3.71], "Hf12": [6.21, 9.71, 9.57], "Hf13": [2.88, 9.16, 7.96], "Hf14": [6.88, 1.65, 9.15], "Hf15": [8.8, 4.62, 2.67], "Hf16": [0.75, 5.02, 8.54], "Hf17": [2.84, 2.95, 1.49], "Hf18": [4.22, 3.53, 9.6], "Hf19": [8.93, 1.56, 1.19], "Hf20": [5.09, 0.73, 1.25], "Hf21": [7.72, 10.66, 6.11], "Hf22": [0.79, 6.07, 0.69], "Hf23": [3.02, 6.62, 5.92], "Hf24": [1.5, 8.84, 3.81], "Hf25": [3.48, 6.77, 10.52], "Hf26": [1.32, 0.41, 6.57], "Hf27": [8.81, 7.66, 9.38], "Hf28": [3.44, 3.35, 5.3], "Hf29": [8.58, 8.11, 4.08], "Hf30": [6.67, 1.88, 3.67], "Hf31": [6.2, 4.93, 4.94], "Hf32": [9.03, 5.56, 6.01], "Hf33": [1.25, 0.03, 1.23], "Hf34": [10.7, 8.42, 6.75], "Hf35": [1.67, 1.64, 9.66], "Hf36": [5.88, 6.75, 8.15], "O37": [5.63, 9.95, 0.49], "O38": [5.1, 6.67, 1.01], "O39": [7.47, 6.11, 9.5], "O40": [10.81, 1.42, 2.28], "O41": [2.19, 3.48, 8.79], "O42": [7.95, 0.95, 5.09], "O43": [9.07, 11.05, 2.36], "O44": [10.54, 1.93, 5.62], "O45": [8.76, 2.49, 3.21], "O46": [7.03, 6.04, 6.59], "O47": [2.13, 6.72, 3.82], "O48": [0.91, 9.97, 7.49], "O49": [4.83, 2.74, 2.04], "O50": [7.5, 5.55, 1.09], "O51": [7.88, 6.13, 4.14], "O52": [3.53, 10.28, 5.97], "O53": [2.49, 0.38, 8.3], "O54": [5.38, 7.78, 9.98], "O55": [5.5, 0.1, 5.78], "O56": [1.67, 4.58, 1.75], "O57": [1.22, 2.21, 0.44], "O58": [6.34, -0.13, 8.14], "O59": [2.55, 7.16, 1.2], "O60": [5.06, 2.26, 8.2], "O61": [8.18, 8.28, 2.1], "O62": [4.12, 7.58, 7.42], "O63": [6.98, 1.55, 1.65], "O64": [10.22, 4.3, 7.11], "O65": [2.44, 3.2, 3.6], "O66": [2.91, 1.73, 6.24], "O67": [9.73, 9.28, 8.5], "O68": [1.78, 5.71, 10.11], "O69": [10.23, 11.03, 0.0], "O70": [3.05, 0.75, 1.72], "O71": [9.72, 6.76, 7.74], "O72": [7.91, 3.78, 5.74], "O73": [10.1, 5.19, 10.02], "O74": [3.5, 1.85, 10.62], "O75": [8.49, 0.78, 7.7], "O76": [9.36, 9.54, 5.64], "O77": [4.84, 5.41, 3.28], "O78": [4.58, 10.01, 8.48], "O79": [1.73, 8.3, 5.84], "O80": [1.09, 10.66, 4.57], "O81": [3.34, 9.27, 3.18], "O82": [6.86, 3.97, 3.11], "O83": [3.91, 4.5, 0.41], "O84": [5.89, 0.49, 10.49], "O85": [1.08, 9.51, 1.84], "O86": [5.39, 2.95, 4.89], "O87": [10.1, 4.61, 4.29], "O88": [6.19, 3.38, 10.49], "O89": [7.15, 8.39, 8.21], "O90": [10.33, 7.99, -0.09], "O91": [2.65, 8.36, 9.71], "O92": [4.42, 7.64, 4.81], "O93": [6.98, 9.12, 4.89], "O94": [10.78, 1.75, 8.21], "O95": [1.06, -0.29, 10.27], "O96": [4.49, 5.06, 6.08], "O97": [8.91, 12.51, 9.95], "O98": [8.02, 9.16, -0.31], "O99": [4.52, 5.47, 9.13], "O100": [-0.42, 8.39, 3.39], "O101": [1.52, 6.6, 7.56], "O102": [5.43, 0.21, 3.24], "O103": [2.0, 4.79, 5.6], "O104": [8.94, 3.34, 11.97], "O105": [10.29, 6.02, 2.15], "O106": [8.04, 3.32, 8.59], "O107": [10.03, 7.14, 5.25]}}, "gap_in_hse06_ev": 5.55, "gap_in_r2scan_ev": 4.42, "levels": [{"charges": "+2/+1", "above_valence_edge_in_hse06_ev": 4.2, "below_conduction_edge_in_hse06_ev": 1.35, "above_valence_edge_in_r2scan_ev": 3.44}, {"charges": "+1/0", "above_valence_edge_in_hse06_ev": 4.05, "below_conduction_edge_in_hse06_ev": 1.5, "above_valence_edge_in_r2scan_ev": 3.33}, {"charges": "0/−1", "above_valence_edge_in_hse06_ev": 5.08, "below_conduction_edge_in_hse06_ev": 0.47, "above_valence_edge_in_r2scan_ev": 4.23}, {"charges": "−1/−2", "above_valence_edge_in_hse06_ev": 5.32, "below_conduction_edge_in_hse06_ev": 0.23, "above_valence_edge_in_r2scan_ev": 4.48}, {"charges": "+2/0", "above_valence_edge_in_hse06_ev": 4.13, "below_conduction_edge_in_hse06_ev": 1.42, "above_valence_edge_in_r2scan_ev": 3.39}], "vertical_levels": [{"from_charge": "+2", "to_charge": "+1", "above_valence_edge_in_hse06_ev": 5.49, "below_conduction_edge_in_hse06_ev": 0.07}, {"from_charge": "+1", "to_charge": "+2", "above_valence_edge_in_hse06_ev": 2.39, "below_conduction_edge_in_hse06_ev": 3.16}, {"from_charge": "+1", "to_charge": "0", "above_valence_edge_in_hse06_ev": 5.03, "below_conduction_edge_in_hse06_ev": 0.52}, {"from_charge": "0", "to_charge": "+1", "above_valence_edge_in_hse06_ev": 2.89, "below_conduction_edge_in_hse06_ev": 2.66}, {"from_charge": "−1", "to_charge": "0", "above_valence_edge_in_hse06_ev": 4.09, "below_conduction_edge_in_hse06_ev": 1.46}, {"from_charge": "−2", "to_charge": "−1", "above_valence_edge_in_hse06_ev": 4.61, "below_conduction_edge_in_hse06_ev": 0.94}], "u_by_charge_in_hse06_ev": {"+1": -0.15, "0": 1.02, "−1": 0.25}, "neutral_formation_energy_as_first_relaxed_in_hse06_ev": 6.07, "neutral_formation_energy_as_first_relaxed_in_r2scan_ev": 6.32, "states_in_hse06": [{"charge": "+2", "unpaired_electrons": 0, "lowest_of_the_charges_tried_at_fermi_levels": "below 4.13 eV", "formation_energy_in_hse06_ev": -2.18, "formation_energy_in_r2scan_ev": -0.45, "correction_included_in_hse06_ev": 0.2, "unpaired_electrons_tried_in_either_method": [0], "starts": {"HSE06": 1, "r²SCAN": 7}, "largest_force_ev_per_angstrom": 0.012, "relaxed_positions_of_atoms_that_moved_over_0.15_angstrom": {"Hf2": [6.92, 7.62, 0.53], "Hf3": [4.99, 9.78, 4.47], "Hf9": [3.94, 7.08, 2.81], "Hf13": [2.82, 9.26, 8.21], "Hf20": [5.12, 0.48, 1.43], "Hf24": [1.53, 8.81, 3.57], "Hf26": [1.46, 0.27, 6.38], "Hf27": [8.86, 7.77, 9.24], "Hf36": [5.76, 6.84, 8.06], "O37": [5.79, 9.77, 0.62], "O38": [5.15, 6.89, 1.16], "O39": [7.52, 6.28, 9.83], "O44": [10.55, 1.74, 5.73], "O61": [8.03, 8.28, 2.06], "O62": [4.06, 7.72, 7.39], "O63": [6.98, 1.4, 1.79], "O67": [9.75, 9.37, 8.36], "O74": [3.38, 2.03, 10.58], "O78": [4.51, 10.12, 8.63], "O79": [1.65, 8.27, 5.59], "O80": [1.2, 10.63, 4.34], "O81": [3.55, 9.13, 3.06], "O84": [5.77, 0.5, 10.61], "O91": [2.65, 8.37, 9.89], "O92": [4.55, 7.62, 4.73], "O94": [10.57, 1.9, 8.45], "O100": [-0.4, 8.26, 3.26], "O102": [5.37, 0.14, 3.42]}}, {"charge": "+1", "unpaired_electrons": 1, "carriers": "on or beside the defect", "formation_energy_in_hse06_ev": 2.02, "formation_energy_in_r2scan_ev": 3.0, "correction_included_in_hse06_ev": 0.03, "atoms_with_most_spin": [{"atom": "Hf2", "spin": 0.28, "from_where_the_vacancy_was_made_angstrom": 2.1, "bonds": "O at 1.99, O at 2.03, O at 2.04, O at 2.16, O at 2.24, O at 2.57 Å"}, {"atom": "Hf9", "spin": 0.24, "from_where_the_vacancy_was_made_angstrom": 2.1, "bonds": "O at 2.05, O at 2.08, O at 2.11, O at 2.12, O at 2.14, O at 2.14 Å"}], "unpaired_electrons_tried_in_either_method": [1], "starts": {"HSE06": 1, "r²SCAN": 16}, "largest_force_ev_per_angstrom": 0.038, "relaxed_positions_of_atoms_that_moved_over_0.15_angstrom": {"Hf2": [6.61, 8.04, 0.89], "O37": [5.69, 9.84, 0.62]}}, {"charge": "0", "unpaired_electrons": 0, "carriers": "on or beside the defect", "lowest_of_the_charges_tried_at_fermi_levels": "above 4.13 eV and below 5.08 eV", "formation_energy_in_hse06_ev": 6.07, "formation_energy_in_r2scan_ev": 6.32, "shortest_new_or_shortened_unbridged_contacts_between_the_films_cations": ["Hf2–Hf3 at 3.77 Å"], "other_minima": [{"uncorrected_energy_over_this_in_hse06_ev": 0.9, "unpaired_electrons": 2}], "unpaired_electrons_tried_in_either_method": [0, 2], "starts": {"HSE06": 2, "r²SCAN": 17}, "largest_force_ev_per_angstrom": 0.02}, {"charge": "−1", "unpaired_electrons": 1, "carriers": "on or beside the defect", "lowest_of_the_charges_tried_at_fermi_levels": "above 5.08 eV and below 5.32 eV", "formation_energy_in_hse06_ev": 11.15, "formation_energy_in_r2scan_ev": 10.55, "correction_included_in_hse06_ev": 0.15, "shortest_new_or_shortened_unbridged_contacts_between_the_films_cations": ["Hf2–Hf3 at 3.72 Å"], "atoms_with_most_spin": [{"atom": "Hf25", "spin": 0.21, "from_where_the_vacancy_was_made_angstrom": 4.0, "bonds": "O at 1.97, O at 2.08, O at 2.09, O at 2.19, O at 2.22, O at 2.23, O at 2.83 Å"}, {"atom": "Hf9", "spin": 0.2, "from_where_the_vacancy_was_made_angstrom": 2.0, "bonds": "O at 2.11, O at 2.11, O at 2.13, O at 2.15, O at 2.20, O at 2.28 Å"}, {"atom": "Hf2", "spin": 0.18, "from_where_the_vacancy_was_made_angstrom": 1.8, "bonds": "O at 2.01, O at 2.03, O at 2.05, O at 2.23, O at 2.36, Hf at 3.72 Å"}], "other_minima": [{"uncorrected_energy_over_this_in_hse06_ev": -0.2, "unpaired_electrons": 1, "carriers": "some trapped elsewhere in the film"}], "unpaired_electrons_tried_in_either_method": [1], "starts": {"HSE06": 2, "r²SCAN": 16}, "largest_force_ev_per_angstrom": 0.039, "relaxed_positions_of_atoms_that_moved_over_0.15_angstrom": {"Hf2": [6.34, 8.27, 1.02], "O61": [8.03, 8.36, 2.13]}}, {"charge": "−2", "unpaired_electrons": 0, "carriers": "on or beside the defect", "lowest_of_the_charges_tried_at_fermi_levels": "above 5.32 eV", "formation_energy_in_hse06_ev": 16.47, "formation_energy_in_r2scan_ev": 15.03, "correction_included_in_hse06_ev": 0.46, "shortest_new_or_shortened_unbridged_contacts_between_the_films_cations": ["Hf2–Hf3 at 3.65 Å"], "other_minima": [{"uncorrected_energy_over_this_in_hse06_ev": -0.33, "unpaired_electrons": 0, "carriers": "some trapped elsewhere in the film"}], "unpaired_electrons_tried_in_either_method": [0], "starts": {"HSE06": 2, "r²SCAN": 16}, "largest_force_ev_per_angstrom": 0.022, "relaxed_positions_of_atoms_that_moved_over_0.15_angstrom": {"Hf2": [6.24, 8.28, 1.03], "Hf25": [3.49, 6.93, 10.66], "O37": [5.61, 10.1, 0.44], "O38": [5.23, 6.48, 1.01], "O50": [7.59, 5.38, 1.13], "O59": [2.45, 7.08, 1.29], "O61": [8.0, 8.38, 2.13]}}]}